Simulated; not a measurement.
{"formula": "Ca2MnFeO5", "space_group": "Pnma", "property": "orbital make-up of the electronic states", "method": {"name": "r²SCAN+U (U = 1.7 eV on Mn and 2.5 eV on Fe), with Löwdin's projections of the states", "program": "our DFT code", "known_error": "In our tests on eleven compounds of Cr to Ni, VASP's U, which acts on other orbitals than our DFT code's, gave the d states 1 to 9 points more of the valence edge, in one made the lowest empty state another band's, and moved the d states' centre up by up to 0.4 eV and the anion's p down by up to 0.6 in the five where those were compared, while another choice of orbitals often changes a share by 10 to 60% of itself."}, "notes": ["Our DFT code projects the states on free atoms' orbitals, made orthogonal by Löwdin's method, and our own script averages over energy, so counts and shares are approximate.", "A shell's centre is the mean energy of the middle 80% of its filled states, over all its element's atoms, and its marks are the means around their 10% and 90% points. Its count includes its share of the bonds, so a formally empty shell has one too.", "What a shell has below the lowest energy that is counted, as in the 2s bands of N, O and F, is left out, so its count can be short.", "Energies are from the valence-band top, and states are counted down to −12 eV. A shell may have gaps between its marks, so its centre is a mean and needn't be a level. Weight in a distant band can pull a mark far out, and the centre too.", "The U lowers the filled states of the shell that it acts on and raises the empty ones, so these figures depend on its size.", "The shares of the highest filled and the lowest empty state are means over any states that are degenerate with them. Those within 0.3 eV can differ, since a flatter band nearby can outweigh that state.", "The rest of the states lies in shells that aren't named, such as most elements' outer s, or in no orbital, as between the atoms. Most metals' empty p shells aren't projected on, so their neighbours' counts and shares take in part of that weight.", "The empty d shell of Ca is projected on for the shares, and not for the counts.", "The d shell of Ca is wide enough to take in part of the neighbours' states, so its weight in the filled states can be too high.", "The remaining notes are on the crystal's structure and ground state.", "In our tests on oxides, the gap in r²SCAN with a U missed measured ones by 0.5 eV on average, and was about as often too wide as too narrow.", "r²SCAN+U can choose the wrong magnetic order, or give one to a crystal that really has none."], "caution": "The crystal's structure or ground state is in some doubt; see the notes after the results.", "structure": {"cell": {"a": 5.283, "b": 15.433, "c": 5.426}, "sites": [["Ca", "8d", 0.0228, 0.1109, 0.4804], ["Mn", "4a", 0, 0, 0], ["Fe", "4c", 0.0534, 0.25, 0.9404], ["O", "4c", 0.4121, 0.25, 0.8854], ["O", "8d", 0.0288, 0.6425, 0.9319], ["O", "8d", 0.226, 0.5142, 0.2749]], "relaxed_in": "r²SCAN+U (U = 1.7 eV on Mn and 2.5 eV on Fe)", "starting_structure": "a calculated one from the Materials Project"}, "values": {"filled_shells": {"Mn 3d": {"electrons_per_atom": 4.9, "centre_eV": -3.56, "lower_mark_eV": -5.5, "upper_mark_eV": -0.7}, "Fe 3d": {"electrons_per_atom": 5.8, "centre_eV": -5.26, "lower_mark_eV": -6.5, "upper_mark_eV": -1.4}, "O 2p": {"electrons_per_atom": 5.2, "centre_eV": -2.8, "lower_mark_eV": -5.3, "upper_mark_eV": -1.0}}, "shares_within_0.3_eV_of_the_valence_band_top_percent": {"Mn 3d": 42, "O 2p": 42, "Fe 3d": 9, "Ca 3d": 1, "the rest": 6}, "shares_within_0.3_eV_of_the_conduction_band_bottom_percent": {"Mn 3d": 76, "O 2p": 15, "Ca 3d": 1, "the rest": 8}, "shares_of_the_highest_filled_state_percent": {"O 2p": 45, "Mn 3d": 43, "Fe 3d": 2, "Ca 3d": 2, "the rest": 8}, "shares_of_the_lowest_empty_state_percent": {"Mn 3d": 80, "O 2p": 11, "Ca 3d": 1, "the rest": 8}}, "ground_state": {"method": "r²SCAN+U", "program": "our DFT code", "energy_above_hull_meV_per_atom": 6, "magnetic_order": "antiferromagnetic"}, "notes_on_the_results": {"notes": ["The remaining notes are on the crystal's structure and ground state.", "The electrons with a U may settle in several states, and this is the lowest that a search found in this cell."]}, "run_times": {"this_property": ["Our DFT code, r²SCAN+U single point with density of states, 2 runs (36 atoms, 75 k-points, 440-point k-mesh for the density of states, spin-polarised): 3.8 to 4.1 min each on 16 vCPUs (AMD EPYC).", "Of these, the runs added for the analysis of the shells (methods run: r²SCAN+U) used 61 vCPU-minutes.", "Of these, the runs added for the analysis of the band edges (methods run: r²SCAN+U) used 66 vCPU-minutes.", "A calculation may also rest on runs that weren't added for it."]}}